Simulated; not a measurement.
{"formula": "K2O2", "space_group": "Cmce", "property": "relaxed structure and ground state", "method": {"name": "r²SCAN", "program": "ABINIT 10.8.3", "in_general": "The crystal is relaxed with density functional theory in ABINIT, a plane-wave PAW code, using r²SCAN, a meta-GGA functional, with spin. DFT starts from a learned potential's guess (PET-MAD or PET-OMat) where that lies near the starting structure, and from the starting structure too where the guess goes far. A few collinear magnetic orders are tried wherever a moment survives, and the relaxation keeps the starting symmetry unless such an order lowers it. All this is at 0 K, for perfectly ordered crystals, without zero-point energy, spin–orbit coupling, a Hubbard U or long-range dispersion forces. ABINIT's PAW files are the JTH set, which was made with PBE.", "caveats": ["With this program's PAW files, the formation energies of some oxides, nitrides and fluorides lay 0.04 to 0.07 eV per atom from another program's in tests."]}, "notes": ["Its formula, as written here, counts as 2 formula units."], "values": {"volume_Å3_per_atom": 18.91, "density_g_per_cm3": 2.42, "formation_energy_eV_per_atom": -1.177, "band_gap_eV": 2.92, "least_direct_gap_eV": 2.99, "magnetic_order": "none"}, "structure": {"cell": {"a": 6.706, "b": 6.966, "c": 6.476}, "sites": [["K", "8e", 0.25, 0.1594, 0.25], ["O", "8f", 0, 0.0874, 0.5681]], "relaxed_in": "r²SCAN", "starting_structure": "a measured one from the Crystallography Open Database", "before_relaxation": {"space_group": "Cmce", "cell": {"a": 6.736, "b": 7.001, "c": 6.479}, "sites": [["K", "8e", 0.25, 0.16, 0.25], ["O", "8f", 0, 0.088, 0.566]]}}, "measured": ["Measured at an unlisted temperature: a = 6.736 Å, b = 7.001 Å and c = 6.479 Å (Wyckoff, Crystal Structures, volume 1, 1963; COD 9008989). The relaxed volume is 1.0% smaller. In the measured cell, the relaxed fractional coordinates put every atom within 0.02 Å of its measured place."], "notes_on_the_results": {"notes": ["Relaxed K₂O₂ (its formula unit is taken as KO): space group Cmce, 8 atoms in the primitive cell, 18.91 Å³ per atom, 2.42 g/cm³", "Neighbours: K has 6 O (2 at 2.67 and 4 at 2.70 Å). O has 1 O at 1.50 Å and 6 K (2 at 2.67 and 4 at 2.70 Å). The shortest K–K distance is 3.35 Å.", "Formation energy: −1.177 eV per atom, from bcc K (space group Im-3m) and O₂ molecules.", "Magnetism: no moments survive from a start with parallel spins.", "Band gap (r²SCAN): 2.92 eV, indirect, from the zone-boundary point k = (0, 1, 0) to a point near k = (0, 0.31, 0). The least direct gap is 2.99 eV, at a point near k = (0, 0.33, 0). Here k is in the reciprocal axes of the conventional cell."]}, "run_times": {"this_calculation": ["ABINIT, r²SCAN single point, 2 runs (8 atoms): 60 s (32 k-points, spin-polarised, light settings) and 82 s (144 k-points) on 16 vCPUs (AMD EPYC).", "The learned potential PET-OMat, finite-difference Hessian to precondition DFT's relaxation (8 atoms): 11 s on 4 vCPUs (AMD EPYC).", "ABINIT, r²SCAN relaxation (8 atoms, 32 k-points, 3 steps): 1.8 min on 16 vCPUs (AMD EPYC).", "ABINIT, r²SCAN single point with band energies (8 atoms, 72 k-points, bands at 104 k-points): 98 s on 16 vCPUs (AMD EPYC).", "Together these used 93 vCPU-minutes."]}}